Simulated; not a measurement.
{"formula": "Tl2CuRhBr6", "space_group": "Fm-3m", "property": "band gap", "method": {"name": "HSE06, without phonons or spin–orbit coupling, but for the values that name the coupling", "program": "dft", "known_error": "In our tests on 13 compounds of Ru, Rh or Os without moments, to which it gave under 2.3 eV, HSE06's gap was always wider than the measured one, by 0.35 eV on average."}, "notes": ["The change that spin–orbit coupling makes to the gap is from HSE06 made self-consistent with it.", "In our tests on five halides of Tl or Pb, HSE06's gap with the coupling was 0.4 to 1.0 eV narrower than the measured one.", "The remaining notes are on the crystal's structure and ground state.", "r²SCAN binds monovalent Cu in halides too weakly against divalent Cu and the metal, by 0.3 to 0.5 eV for each Cu atom in our tests against measurement. So it makes the real CuCl, CuBr and CuI unstable, and halides with less Cu too stable."], "structure": {"cell": {"a": 10.162}, "sites": [["Tl", "8c", 0.25, 0.25, 0.25], ["Cu", "4a", 0, 0, 0], ["Rh", "4b", 0.5, 0.5, 0.5], ["Br", "24e", 0.2533, 0, 0]], "relaxed_in": "r²SCAN+rVV10", "starting_structure": "a calculated one from the Open Quantum Materials Database"}, "values": {"band_gap_eV": 1.04, "gap_type": "indirect", "valence_top_at": "L", "conduction_bottom_at": "X", "least_direct_gap_eV": 1.4, "least_direct_gap_at": "X", "band_gap_with_spin_orbit_eV": 0.96, "least_direct_gap_with_spin_orbit_eV": 1.29}, "ground_state": {"method": "r²SCAN+rVV10", "program": "dft", "energy_above_hull_meV_per_atom": 46, "band_gap_eV": 0.31, "band_gap_with_spin_orbit_eV": 0.26, "magnetic_order": "none"}, "notes_on_the_results": {"notes": ["The coupling changes the ground state's gap by at most a third, and on average narrows its direct gaps by under a third of the least one, so the bands are taken not to be inverted by it."]}, "run_times": {"this_property": ["HSE06 single point (10 atoms, 4×4×4 k-mesh): 22 s on 16 vCPUs (Intel Xeon).", "HSE06+SOC single point (10 atoms, 4×4×4 k-mesh): 3.5 min on 16 vCPUs (Intel Xeon).", "Together these used 61 vCPU-minutes."]}}